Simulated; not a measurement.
{"formula": "Ti2VO6", "space_group": "P4_2/mnm", "property": "altermagnetism and spin splitting", "method": {"name": "r²SCAN+U (U = 1.4 eV on Ti and 1 eV on V)", "program": "dft", "known_error": "Its classing of a given order agreed with a second analysis for all 137 antiferromagnets in our tests, so it is as sure as the calculated order and structure."}, "notes": ["These values belong to the calculated collinear order, which may well not be the real one, and another order would have others.", "In the calculated order, spins are opposed in half of the V–V pairs at 4.55 Å and in half at 5.49 Å. The real crystal's pattern can be another.", "The remaining notes are on the crystal's structure and ground state.", "r²SCAN+U can choose the wrong magnetic order, or give one to a crystal that really has none.", "A U can give moments to a compound with one d electron that really has none, as it does the metal SrVO₃, and VO₂, whose ions really pair."], "structure": {"cell": {"a": 4.549, "c": 8.903}, "sites": [["Ti", "4e", 0, 0, 0.3308], ["V", "2a", 0, 0, 0], ["O", "4f", 0.2969, 0.2969, 0], ["O", "8j", 0.3043, 0.3043, 0.3332]], "relaxed_in": "r²SCAN+U (U = 1.4 eV on Ti and 1 eV on V)", "starting_structure": "a calculated one from the Alexandria database"}, "values": {"is_altermagnet": false, "largest_spin_moment_within_a_sphere_μB": 0.81, "best_other_order_less_best_altermagnet_meV_per_magnetic_atom": -2.5}, "ground_state": {"method": "r²SCAN+U", "program": "dft", "energy_above_hull_meV_per_atom": 19, "magnetic_order": "antiferromagnetic"}, "notes_on_the_results": {"notes": ["It isn't an altermagnet, since a translation takes one spin's atoms to the other's, which makes the two spins' bands the same at every k-point. Of the orders that were searched, the best altermagnet lies 2.5 meV per V higher."]}}